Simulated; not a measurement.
{"formula": "Ca4Pd", "space_group": "I4_1/amd", "property": "electric field gradients and quadrupole couplings", "method": {"name": "r²SCAN", "program": "our DFT code", "known_error": "In our tests on 74 crystals, 83 quadrupole couplings of various elements lay typically 10% from the measured ones, and within 25% four times in five, though small ones can be far off."}, "notes": ["The gradients are for atoms at rest. Vzz is the tensor's principal value of largest size. A coupling is the size of eQVzz/h, for the isotope's tabulated quadrupole moment Q (Stone, IAEA, INDC(NDS)-0833, 2021).", "The gradient at Pd is what is left of large parts that cancel. In our repeats of gradients over 0.3 × 10²¹ V/m² that passed our other checks, our DFT code's and VASP's sizes differed by over a quarter at 3 of 36 sites of Pd and 12 of 55 of Pt."], "caution": "Some of these results are doubtful; see the notes after them.", "values": {"sites": {"Ca": {"Vzz_1e21_V_per_m2": -1.96, "asymmetry": 0.49, "Vzz_axis": "at 27° to its shortest bond (to Pd)", "isotope": "43Ca", "quadrupole_coupling_size_MHz": 1.93, "highest_NQR_line_MHz": 0.403}, "Pd": {"Vzz_1e21_V_per_m2": -7.28, "asymmetry": 0.0, "isotope": "105Pd", "quadrupole_coupling_size_MHz": 116, "highest_NQR_line_MHz": 34.9}}}, "structure": {"origin_choice": 2, "cell": {"a": 9.227, "c": 8.317}, "sites": [["Ca", "16h", 0, 0.0506, 0.2027], ["Pd", "4a", 0, 0.75, 0.125]], "relaxed_in": "r²SCAN", "starting_structure": "a calculated one, made by putting other elements into a structure from the Materials Project or the Crystallography Open Database and relaxing it with the learned potential PET-OMat"}, "ground_state": {"method": "r²SCAN", "program": "our DFT code", "energy_above_hull_meV_per_atom": 21, "magnetic_order": "none"}, "notes_on_the_results": {"notes": ["At Pd, a coarser mesh of k-points may change the gradient by up to a quarter, or by 0.04 × 10²¹ V/m² where it is small."]}, "run_times": {"this_property": ["Our DFT code, r²SCAN single point with electric field gradients, 2 runs (10 atoms): 8 s (500 k-points) and 15 s (1,215 k-points) on 16 vCPUs (AMD EPYC)."]}}